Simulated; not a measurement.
{"formula": "NaInSe2", "space_group": "R-3m", "property": "relaxed structure and ground state", "method": {"name": "PBE", "program": "dft", "in_general": "The crystal is relaxed with density functional theory in a plane-wave PAW code, using PBE, a GGA functional, with spin. DFT starts from a learned potential's guess (PET-MAD or PET-OMat) where that lies near the starting structure, and from the starting structure too where the guess goes far. A few collinear magnetic orders are tried wherever a moment survives, and the relaxation keeps the starting symmetry unless such an order lowers it. All this is at 0 K, for perfectly ordered crystals, without zero-point energy, spin–orbit coupling, a Hubbard U or long-range dispersion forces."}, "structure": {"cell": {"a": 4.039, "c": 21.165}, "sites": [["Na", "3a", 0, 0, 0], ["In", "3b", 0, 0, 0.5], ["Se", "6c", 0, 0, 0.2402]], "relaxed_in": "PBE", "starting_structure": "a measured one from the Crystallography Open Database", "before_relaxation": {"space_group": "R-3m", "cell": {"a": 3.972, "c": 20.89}, "sites": [["Na", "3a", 0, 0, 0], ["In", "3b", 0, 0, 0.5], ["Se", "6c", 0, 0, 0.24]]}}, "values": {"volume_Å3_per_atom": 24.92, "density_g_per_cm3": 4.93, "formation_energy_eV_per_atom": -0.803, "band_gap_eV": 0.98, "least_direct_gap_eV": 1.13, "magnetic_order": "none"}, "measured": ["Measured at an unlisted temperature: a = 3.972 Å and c = 20.890 Å (Hoppe et al., Zeitschrift für anorganische und allgemeine Chemie 309, 49, 1961; COD 1537426). The relaxed volume is 4.8% larger. In the measured cell, the relaxed fractional coordinates put every atom within 0.01 Å of its measured place."], "notes_on_the_results": {"notes": ["Relaxed NaInSe₂: space group R-3m, 4 atoms in the primitive cell, 24.92 Å³ per atom, 4.93 g/cm³", "Neighbours: Na has 6 Se at 3.05 Å [NaSe₆ octahedron, angles 83 to 97°]. In has 6 Se at 2.80 Å [InSe₆ octahedron]. Se has 3 In at 2.80 Å and 3 Na at 3.05 Å.", "Formation energy: −0.803 eV per atom, from bcc Na (space group Im-3m), tetragonal In (space group I4/mmm) and trigonal Se (space group P3_121).", "Magnetism: no moments survive from a start with parallel spins.", "Band gap (PBE): 0.98 eV, indirect, from a point near k = (0, 0.14, 1) to Γ. The least direct gap is 1.13 eV, at Γ. Here k is in the reciprocal axes of the conventional cell."]}, "run_times": {"this_calculation": ["PBE single point, 2 runs (4 atoms): 2 s (108 k-points, spin-polarised) and 3 s (400 k-points) on 4 vCPUs (Intel Xeon).", "PBE relaxation, 2 runs (4 atoms): 4 s (196 k-points, 2 steps) and 7 s (108 k-points, 7 steps) on 4 vCPUs (Intel Xeon).", "PBE single point with band energies, 2 runs (4 atoms, 256 k-points): 3 s (bands at 15 k-points) and 7 s (bands at 151 k-points) on 4 vCPUs (Intel Xeon).", "Together these used 1.7 vCPU-minutes."]}}